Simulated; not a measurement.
{"formula": "CaSr3IrO6", "space_group": "R-3c", "property": "random alloy", "of": {"alloy": "(Ca1-xSrx)4IrO6", "x": 0.75}, "method": {"name": "r²SCAN on a special quasirandom cell of 44 atoms, at 0 K and without the entropy of mixing; the gap is HSE06's without spin–orbit coupling, from that cell's highest filled level to its lowest empty one", "program": "The DFT code, and icet 4.0 for the arrangement", "known_error": "In our one test on a magnet of a 4d or 5d metal HSE06's gap was about 2 eV wider than the measured one, and in 44 magnetic insulators of 3d metals it missed by 0.7 eV on average."}, "notes": ["The gap is that of one small arrangement, whose outermost levels may lie on a few atoms, so it can differ in a larger cell.", "Without a U, r²SCAN's gap in a compound with moments on an open d shell can be several times too narrow, or missing.", "HSE06 can hold up the moments of an open d shell, and open a false gap in a compound that is really a metal, or make a real gap far too wide.", "r²SCAN can choose the wrong magnetic order for an end member, or give one to a crystal that really has none.", "Spin–orbit coupling is left out, though it is strong on Ir, and can change or remove the moments, and with them the order and any gap.", "The cell holds only 4 Ca atoms, so it is a rough stand-in for a random alloy.", "The distances are means over each shared site's 6 or 8 nearest atoms.", "Ca is spread evenly over 2 kinds of site, though real atoms may prefer one.", "The formation energy is relative to fcc Ca, fcc Sr (ferromagnetic in r²SCAN, unlike the real metal; the moments lower that metal by about 8 meV per Sr atom), fcc Ir and O₂ molecules."], "structure": {"cell": {"a": 9.66, "c": 11.688}, "sites": [[{"Ca": 0.25, "Sr": 0.75}, "6a", 0, 0, 0.25], [{"Ca": 0.25, "Sr": 0.75}, "18e", 0.3646, 0, 0.25], ["Ir", "6b", 0, 0, 0], ["O", "36f", 0.0291, 0.1866, 0.3996]], "relaxed_in": "r²SCAN", "starting_structure": "one between the relaxed Ca4IrO6 and Sr4IrO6, both begun in the structure of Ca4IrO6, which is a measured one from the Crystallography Open Database"}, "values": {"band_gap_eV": 1.37, "mixing_energy_meV_per_atom": 10.5, "interaction_parameter_eV_per_shared_site": 0.153, "formation_energy_eV_per_atom": -2.515, "net_spin_moment_μB_per_atom": 0.09, "mean_sizes_of_spin_moments_in_atomic_spheres_μB": {"Ir": 0.46, "O": 0.05}, "density_g_per_cm3": 6.24, "volume_Å3_per_atom": 14.3, "volume_above_vegards_law_percent": 0.3, "mean_nearest_neighbour_distances_Å": {"Ca–O": 2.54, "Sr–O": 2.6}}, "ground_state": {"method": "r²SCAN", "program": "dft", "energy_above_hull_meV_per_atom": 60}, "notes_on_the_results": {"notes": ["Among measured and predicted phases the hull is of Sr3CaIrO6 (R-3c), and lies 50 meV per atom below the end members in this structure, from which the mixing energy is taken.", "The cell's spins were started in the ferromagnetic order that was found for Sr4IrO6, but any on Ca as they lie in Ca4IrO6. No other start was tried, so a lower state may exist, and a real alloy's spins may be disordered. The mixing energy is taken from each end member's own lowest state, which for Ca4IrO6 is ferromagnetic.", "The structure is the supercell's average, in Ca4IrO6's symmetry, and the atoms lie up to 0.14 Å from its sites. A learned potential took the relaxation's first steps, and DFT finished it.", "The crystal lies 60 meV per atom above another structure of this formula, one from the Materials Project in space group R-3c. That structure has a formation energy of −2.575 eV per atom and 14.3 Å³ per atom, and is listed with 22 atoms in its primitive cell. On its own mesh of k-points, that structure's gap is 0.3 eV in r²SCAN (a full calculation may find another magnetic order, and a gap that differs by about 1 eV). The Materials Project or the COD lists a sample in that space group."]}, "run_times": {"this_property": ["r²SCAN single point, 3 runs (22 atoms): from 9 s (108 k-points, light settings) to 14 s (80 k-points, spin-polarised, light settings) on 4 vCPUs (AMD EPYC), summing to 35 s.", "r²SCAN single point, 23 runs (spin-polarised): from 8 s (22 atoms, 108 k-points, light settings) to 2.8 min (44 atoms, 216 k-points) on 16 vCPUs (AMD EPYC), summing to 13 min.", "r²SCAN relaxation, 6 runs (spin-polarised): from 18 s (22 atoms, 128 k-points, 5 steps) to 2.1 min (44 atoms, 72 k-points, 7 steps) on 16 vCPUs (AMD EPYC), summing to 6.3 min.", "r²SCAN single point with band energies, 4 runs (22 atoms, 320 k-points, spin-polarised): from 33 s (bands at 10 k-points) to 56 s (bands at 218 k-points) on 16 vCPUs (AMD EPYC), summing to 2.9 min.", "r²SCAN single point with density of states (22 atoms, 100 k-points, 800-point k-mesh for the density of states, spin-polarised): 75 s on 16 vCPUs (AMD EPYC).", "r²SCAN+SOC single point with density of states (22 atoms, 100 k-points, 800-point k-mesh for the density of states): 11 min on 16 vCPUs (AMD EPYC).", "r²SCAN+SOC single point with band energies, 2 runs (22 atoms, 100 k-points): 3.4 min (bands at 15 k-points) and 6.8 min (with a search for the band edges over many further k-points) on 16 vCPUs (AMD EPYC).", "The learned potential PET-MAD, first guess at the structure, which DFT may not use (22 atoms): 15 s on 4 vCPUs (Intel Xeon).", "r²SCAN single point, 3 runs (22 atoms): from 17 s (108 k-points, light settings) to 25 s (32 k-points, spin-polarised) on 4 vCPUs (Intel Xeon), summing to 64 s.", "r²SCAN single point, 26 runs (spin-polarised): from 9 s (22 atoms, 108 k-points, light settings) to 6.1 min (44 atoms, 168 k-points) on 16 vCPUs (Intel Xeon), summing to 26 min.", "r²SCAN relaxation, 8 runs (spin-polarised): from 20 s (22 atoms, 128 k-points, 4 steps) to 7.8 min (44 atoms, 4×4×4 k-mesh, 5 steps) on 16 vCPUs (Intel Xeon), summing to 23 min.", "r²SCAN single point with band energies, 6 runs (spin-polarised): from 31 s (22 atoms, 128 k-points, bands at 22 k-points) to 14 min (44 atoms, 168 k-points, bands at 45 k-points) on 16 vCPUs (Intel Xeon), summing to 35 min.", "The learned potential PET-OMat, relaxations of the shaken end members, with the choice of their supercell (44 atoms): 39 s on 4 vCPUs (AMD EPYC).", "icet and the learned potential PET-OMat, search for a special quasirandom structure, and its relaxation to start DFT from (44 atoms): 48 s on 4 vCPUs (AMD EPYC).", "HSE06 single point with band energies (44 atoms, 12 k-points, bands at 3 k-points, spin-polarised): 3.9 min on 32 vCPUs (Intel Xeon).", "Together these used 37 vCPU-hours.", "Of these, the runs added for a random alloy's supercell (methods run: r²SCAN, a learned potential, HSE06) used 31 vCPU-hours.", "A calculation may also rest on runs that weren't added for it.", "Its runs, timed or not, include those on its pure end members."]}}